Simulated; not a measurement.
{"material": "amorphous SnO₂", "defect": "Cu in place of Sn", "method": "These results are calculated by density functional theory, in the hybrid HSE06 unless a key names another functional. The film is modelled by 6 periodic cells, with no surface, which were chosen from 8 for a low energy and a wide gap. First the learned potential PET-MAD-S 1.6 quenched them from the melt at about 60 K/ps, with springs to keep hot anions from pairing. r²SCAN then aged each by keeping whichever of over 100 local disturbances lowered it, and r²SCAN+rVV10 relaxed it to zero stress. Plain r²SCAN then relaxed its atoms once more. Each site is a random Sn atom of a cell. The film only relaxes about the defect, and isn't melted or annealed with it, so an impurity that was there during growth may be bonded otherwise. Our plane-wave PAW DFT code relaxed each charge at fixed volume and spin, first in r²SCAN (500 eV) from distorted starts and from the neighbouring charges' structures, and then in HSE06 (450 eV) from the best of those, at the k-point (¼, ¼, ¼), with Γ too for the band edges. Spin–orbit coupling and zero-point motion are left out. Charged cells have Kumagai and Oba's correction, and vertical levels that of Gake et al., both in our own code, with the film's dielectric constants from perturbation theory in r²SCAN, at Γ in one to three of its cells.", "known_error": "In our tests, mostly on vacancies, H and main-group guests in oxides and nitrides, a site's thermodynamic level in HSE06 moved by 0.05 eV in VASP at the same structures (root mean square), by 0.2 in a cell four times as large, and by 0.2 with 60% more starts, which moved a mean of six sites by 0.1. Most hardly moved, and a few by 1 eV or more. Those starts moved HSE06's vertical levels by 0.4 eV, and formation energies in both HSE06 and r²SCAN by 0.2, apart from two sites in Si₃N₄. Where we compared them, HSE06's gaps of such cells lay from about 1.5 eV under measured ones (SiO₂ and AlN) to about 1 over (Nb₂O₅), so whether a level near an edge is in a real film's gap isn't settled.", "check_against_measurements": "In HSE06, eleven vertical levels in amorphous oxides were 0.9 eV from measured absorption, photoemission and detrapping energies (root mean square), which misses our bar of 0.6, though an absorption also has the attraction that these leave out. The error in a change was 1.2 eV, against 2.1 for predicting none. HSE06's thermodynamic levels in two silicate glasses failed against redox potentials in melts: under 80% of pairs were in order, and changes were worse than predicting none. A melt compensates each charge and these cells don't, and the errors follow the defect's charge, by about 1 eV for each unit.", "definitions": "A level is the Fermi level at which two relaxed charges are equal in energy, whatever barrier lies between them. A vertical level keeps the atoms of its first charge, and has no attraction between electron and hole. Each method's edges are its own highest filled and lowest empty levels of the same cell with nothing added. They can be tail states, and they and the film's own traps can lie on the miscoordinated atoms that a fast quench leaves. U is the level at which a charge gains an electron less that at which it loses one. It is given only at sites where every carrier is on or beside the defect, and the spin on the Cu changes in both steps with no bond between anions made or broken, so its mean needn't be the difference of the mean levels. A carrier counts as spread if under about half of it lies in a sphere of 15 atoms' volume. So small a cell can't hold a shallow, hydrogen-like state. A state with no unpaired electron is spin-restricted. Each method has its own state of each charge, which is the lowest that it found, except that one with a spread carrier has to be 0.7 eV lower to count, and one with a carrier trapped elsewhere 0.5 eV. Charges that weren't tried can be lower, as the film itself can trap further carriers. A bond is any contact within 0.45 Å of the covalent radii's sum that no third atom bridges at over 80°. Formation energies have the Fermi level at the method's own valence edge, and exchange atoms with fcc Cu and grey Sn. They leave out what the glass itself gained, where undoing the defect shows a gain. If the Cu held all the change, its formal valence would be the charge plus 4. An atom's spin or share is that in its Voronoi cell.", "charges_tried": ["0", "−1", "−2", "−3"], "site": "4 of 6", "place_angstrom": [2.14, 8.26, 10.86], "bonds_of_the_Sn_that_was_there_in_r2scan": "O at 1.97, O at 2.00, O at 2.13, O at 2.17, O at 2.19, O at 2.30 Å", "the_host_cells_atoms_by_number_of_bonds_in_r2scan": {"O": {"2": 5, "3": 63, "4": 2}, "Sn": {"5": 5, "6": 28, "7": 2}}, "structure_before_relaxing_made_from_the_r2scan_host": {"lattice_angstrom": [[11.402, 0.117, -0.238], [0.113, 10.797, -0.205], [-0.235, -0.208, 10.659]], "positions_angstrom": {"O1": [2.22, 2.74, 1.47], "O2": [10.14, 9.42, 7.21], "O3": [3.36, 10.48, 5.67], "O4": [4.82, 5.14, 2.69], "O5": [4.59, 1.64, 4.82], "O6": [10.45, 1.57, 7.45], "O7": [7.07, 0.49, 0.12], "O8": [5.17, 8.5, 3.96], "O9": [1.44, 6.41, 10.57], "O10": [8.91, 8.32, 10.08], "O11": [3.49, 7.62, 2.02], "O12": [1.9, 9.0, 4.28], "O13": [7.4, 3.14, 1.18], "O14": [3.77, 1.87, 7.65], "O15": [5.37, 4.97, 5.31], "O16": [0.15, 0.41, 1.94], "O17": [3.04, 10.52, -0.05], "O18": [6.83, 8.38, 1.45], "O19": [1.16, 1.47, 4.65], "O20": [9.75, 6.86, 6.24], "O21": [1.24, 2.93, 6.63], "O22": [5.2, -0.11, 2.29], "O23": [4.04, 1.62, 10.19], "O24": [9.22, 9.83, 1.95], "O25": [0.78, 7.86, 6.42], "O26": [7.32, 1.51, 8.49], "O27": [4.08, 4.76, 0.13], "O28": [5.25, 10.15, 8.38], "O29": [9.71, 6.1, 0.91], "O30": [0.21, 1.46, 10.11], "O31": [10.88, 10.2, 4.36], "O32": [9.63, 2.24, 1.26], "O33": [7.23, 6.4, 6.62], "O34": [8.12, 0.89, 6.21], "O35": [3.98, 7.84, 10.3], "O36": [1.44, 0.55, 8.09], "O37": [11.1, 7.4, 3.46], "O38": [4.69, 7.66, 6.62], "O39": [7.44, 8.8, 7.42], "O40": [0.36, 9.16, 9.96], "O41": [5.99, 3.77, 9.64], "O42": [0.21, 4.2, 0.44], "O43": [2.89, 9.01, 8.07], "O44": [4.55, 4.91, 7.85], "O45": [6.12, 10.11, 5.53], "O46": [9.46, 0.08, 9.95], "O47": [8.53, 8.98, 4.76], "O48": [6.99, 6.7, 4.02], "O49": [4.88, 2.65, 2.16], "O50": [3.11, 3.71, 5.02], "O51": [2.17, 5.82, 7.39], "O52": [9.02, 3.25, 9.31], "O53": [7.16, 3.84, 6.95], "O54": [2.89, 0.24, 3.04], "O55": [7.54, 0.88, 3.23], "O56": [1.36, 5.55, 2.45], "O57": [0.16, 5.04, 5.16], "O58": [2.07, 3.61, 9.36], "O59": [10.77, 6.77, 8.64], "O60": [11.27, 3.57, 2.83], "O61": [9.79, 1.86, 4.08], "O62": [2.92, 6.83, 4.86], "O63": [10.98, 4.37, 7.98], "O64": [6.67, 5.95, 1.2], "O65": [8.96, 4.8, 3.41], "O66": [6.96, 3.39, 4.07], "O67": [8.33, 5.88, 9.1], "O68": [6.23, 6.97, 9.26], "O69": [9.41, 3.76, 5.83], "O70": [1.0, 8.77, 1.81], "Sn71": [8.86, 0.12, 4.51], "Sn72": [2.14, 4.84, 0.61], "Sn73": [2.79, 1.8, 5.85], "Sn74": [1.85, 7.33, 3.16], "Sn75": [6.54, 5.22, 8.24], "Sn76": [3.58, 5.39, 6.1], "Sn77": [9.15, 7.83, 8.05], "Sn78": [5.74, 4.19, 1.05], "Sn79": [10.49, 8.4, 5.16], "Sn80": [8.48, 2.84, 2.86], "Sn81": [4.77, 8.16, 8.59], "Sn82": [5.46, 7.08, 2.52], "Sn83": [7.95, 7.13, 0.25], "Sn84": [10.74, 5.54, 2.77], "Sn85": [0.23, 2.34, 1.35], "Sn86": [2.69, 8.52, 6.11], "Sn87": [0.23, 5.89, 7.07], "Sn88": [6.62, 8.07, 5.49], "Sn89": [11.21, 3.16, 4.88], "Sn90": [10.58, 9.77, 0.51], "Sn91": [3.67, 1.19, 1.41], "Sn92": [4.03, 3.37, 9.06], "Sn93": [10.11, 5.09, 9.69], "Sn94": [1.11, 10.56, 3.38], "Sn95": [3.26, 0.17, 8.91], "Sn96": [7.62, 4.99, 5.15], "Sn97": [8.7, 2.59, 7.31], "Sn98": [7.24, 10.33, 1.57], "Sn99": [11.01, -0.07, 8.61], "Sn100": [0.64, 2.56, 8.49], "Sn101": [4.91, 3.5, 4.0], "Sn102": [6.89, 10.73, 7.26], "Sn103": [8.13, 1.72, 10.36], "Sn104": [4.68, 10.48, 4.02], "Cu105": [2.14, 8.26, 10.86]}}, "gap_in_hse06_ev": 2.2, "gap_in_r2scan_ev": 1.12, "levels": [{"charges": "0/−1", "above_valence_edge_in_hse06_ev": 1.52, "below_conduction_edge_in_hse06_ev": 0.68, "above_valence_edge_in_r2scan_ev": 0.63, "notes_on_hse06": ["Here the spin changes on the atoms beside the Cu, and hardly on the Cu itself."]}, {"charges": "−1/−2", "above_valence_edge_in_hse06_ev": 1.8, "below_conduction_edge_in_hse06_ev": 0.4, "above_valence_edge_in_r2scan_ev": 1.33, "notes_on_hse06": ["Here the spin changes on the atoms beside the Cu, and hardly on the Cu itself."]}, {"charges": "−2/−3", "above_valence_edge_in_hse06_ev": null, "below_conduction_edge_in_hse06_ev": null, "notes_on_hse06": ["Here there is no value, as a carrier is spread over the cell at charge −3."]}], "vertical_levels": [{"from_charge": "0", "to_charge": "−1", "above_valence_edge_in_hse06_ev": 2.81, "below_conduction_edge_in_hse06_ev": -0.61, "notes_on_hse06": ["Here it lies within the conduction band."]}, {"from_charge": "−1", "to_charge": "0", "above_valence_edge_in_hse06_ev": 0.39, "below_conduction_edge_in_hse06_ev": 1.8}, {"from_charge": "−2", "to_charge": "−1", "above_valence_edge_in_hse06_ev": 0.58, "below_conduction_edge_in_hse06_ev": 1.62}], "states_in_hse06": [{"charge": "0", "unpaired_electrons": 3, "carriers": "on or beside the defect", "lowest_of_the_charges_tried_at_fermi_levels": "below 1.52 eV", "formation_energy_in_r2scan_ev": 5.24, "bonds_of_the_added_Cu": "O at 1.94, O at 1.95, O at 1.97, O at 2.00 Å", "atoms_with_most_spin": [{"atom": "O9", "spin": 0.95, "from_the_added_atom_angstrom": 2.0, "bonds": "Cu at 1.97, Sn at 2.13 Å"}, {"atom": "O35", "spin": 0.92, "from_the_added_atom_angstrom": 1.9, "bonds": "Cu at 1.94, Sn at 2.05 Å"}, {"atom": "Cu105", "spin": 0.77}, {"atom": "O17", "spin": 0.19, "from_the_added_atom_angstrom": 2.0, "bonds": "Cu at 2.00, Sn at 2.05, Sn at 2.05 Å"}], "other_minima": [{"uncorrected_energy_over_this_in_hse06_ev": 0.07, "unpaired_electrons": 1}, {"uncorrected_energy_over_this_in_hse06_ev": 0.17, "unpaired_electrons": 3}, {"uncorrected_energy_over_this_in_hse06_ev": 0.24, "unpaired_electrons": 1}], "unpaired_electrons_tried_in_either_method": [1, 3], "starts": {"HSE06": 9, "r²SCAN": 22}, "largest_force_ev_per_angstrom": 0.029, "relaxed_positions_of_atoms_that_moved_over_0.15_angstrom": {"O4": [4.94, 5.05, 2.72], "O9": [1.82, 6.59, 10.54], "O11": [3.62, 7.35, 1.99], "O20": [9.79, 6.91, 6.39], "O35": [4.01, 8.38, 10.44], "O56": [1.3, 5.67, 2.33], "O59": [10.83, 6.72, 8.78], "O68": [6.04, 6.95, 9.32], "O70": [0.84, 8.88, 1.98], "Sn74": [1.94, 7.42, 3.02], "Sn77": [9.26, 7.89, 8.18], "Cu105": [2.08, 8.54, 10.46]}}, {"charge": "−1", "unpaired_electrons": 2, "carriers": "on or beside the defect", "lowest_of_the_charges_tried_at_fermi_levels": "above 1.52 eV and below 1.80 eV", "formation_energy_in_r2scan_ev": 5.87, "correction_included_in_hse06_ev": 0.22, "bonds_of_the_added_Cu": "O at 1.86, O at 1.96, O at 2.03, O at 2.05 Å", "atoms_with_most_spin": [{"atom": "O9", "spin": 0.91, "from_the_added_atom_angstrom": 2.1, "bonds": "Cu at 2.05, Sn at 2.07 Å"}, {"atom": "Cu105", "spin": 0.74}, {"atom": "O35", "spin": 0.22, "from_the_added_atom_angstrom": 1.9, "bonds": "Cu at 1.86, Sn at 1.90 Å"}], "other_minima": [{"uncorrected_energy_over_this_in_hse06_ev": 0.12, "unpaired_electrons": 0}], "unpaired_electrons_tried_in_either_method": [0, 2], "starts": {"HSE06": 4, "r²SCAN": 18}, "largest_force_ev_per_angstrom": 0.02, "relaxed_positions_of_atoms_that_moved_over_0.15_angstrom": {"O9": [1.71, 6.5, 10.42], "O11": [3.64, 7.43, 2.1], "O35": [3.78, 7.77, 10.28], "O56": [1.29, 5.7, 2.3], "O70": [0.83, 8.88, 1.98], "Sn74": [1.93, 7.43, 3.03], "Sn77": [9.27, 7.9, 8.15], "Cu105": [2.08, 8.52, 10.41]}}, {"charge": "−2", "unpaired_electrons": 1, "carriers": "on or beside the defect", "lowest_of_the_charges_tried_at_fermi_levels": "above 1.80 eV", "formation_energy_in_r2scan_ev": 7.2, "correction_included_in_hse06_ev": 0.64, "bonds_of_the_added_Cu": "O at 1.83, O at 1.94, O at 2.03 Å", "atoms_with_most_spin": [{"atom": "Cu105", "spin": 0.77}], "unpaired_electrons_tried_in_either_method": [1], "starts": {"HSE06": 3, "r²SCAN": 16}, "largest_force_ev_per_angstrom": 0.018, "relaxed_positions_of_atoms_that_moved_over_0.15_angstrom": {"O4": [5.0, 5.06, 2.73], "O9": [1.06, 6.21, 10.55], "O11": [3.69, 7.42, 2.02], "O17": [3.19, 10.57, -0.12], "O26": [7.16, 1.49, 8.49], "O29": [9.83, 6.26, 0.97], "O35": [3.54, 7.33, 9.98], "O52": [8.96, 3.11, 9.27], "O59": [10.89, 7.04, 8.45], "O63": [11.02, 4.55, 8.09], "O67": [8.5, 5.91, 9.15], "O70": [0.84, 8.86, 1.95], "Sn74": [1.97, 7.42, 2.96], "Sn81": [4.64, 8.08, 8.64], "Sn93": [10.55, 5.6, 9.83], "Cu105": [1.83, 8.0, 9.97]}}, {"charge": "−3", "unpaired_electrons": 2, "carriers": "some spread over the cell", "bonds_of_the_added_Cu": "O at 1.83, O at 1.94, O at 2.04, O at 2.42 Å", "atoms_with_most_spin": [{"atom": "Cu105", "spin": 0.77}, {"atom": "O35", "spin": 0.11, "from_the_added_atom_angstrom": 1.8, "bonds": "Cu at 1.83, Sn at 1.89 Å"}], "unpaired_electrons_tried_in_either_method": [0, 2], "starts": {"HSE06": 2, "r²SCAN": 16}, "largest_force_ev_per_angstrom": 0.013, "relaxed_positions_of_atoms_that_moved_over_0.15_angstrom": {"O4": [4.98, 5.06, 2.73], "O9": [1.06, 6.22, 10.56], "O11": [3.68, 7.42, 2.02], "O17": [3.18, 10.57, -0.12], "O26": [7.16, 1.5, 8.49], "O29": [9.83, 6.26, 0.98], "O35": [3.54, 7.33, 9.99], "O59": [10.89, 7.04, 8.45], "O63": [11.02, 4.55, 8.09], "O67": [8.51, 5.92, 9.15], "O70": [0.83, 8.86, 1.96], "Sn74": [1.96, 7.42, 2.97], "Sn81": [4.64, 8.08, 8.65], "Sn93": [10.56, 5.61, 9.83], "Cu105": [1.84, 8.01, 9.98]}}]}